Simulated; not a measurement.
{"formula": "Tl2TeBr6", "space_group": "P4/mnc", "property": "the gap and the moments in a hybrid functional", "method": {"name": "a hybrid functional, starting from the crystal as relaxed in r²SCAN+rVV10", "program": "dft", "settings": {"hybrid": "PBE0"}, "run_in": "PBE0", "as_run": ["The DFT code calculated the crystal as relaxed in r²SCAN+rVV10, with no atom moved, in PBE0, which has 25% exact exchange at every range, with the rest of exchange and correlation from PBE."], "in_general": "Bands and any moments are made self-consistent in the hybrid from the ground state's magnetic order, with atoms held and without spin–orbit coupling. The less a crystal screens, the more exact exchange it needs. In our tests against 125 nonmagnetic solids' measured gaps, HSE06 was mostly nearer where PBE0 gave under 5 eV, which averaged 0.5 too wide. PBE0 was nearer above. Beyond 6.5 eV both fell short. The DFT code gives the levels and the moments, and our own scripts find the band edges among them.", "caveats": ["Spin–orbit coupling, which is left out, may narrow this gap. In our tests on 202 insulators with thallium, pooled over methods from PBE and r²SCAN to hybrids and G₀W₀, it took 0.15 eV off the gap in the median, and up to 1.0."]}, "notes": ["The DFT code calculated the crystal as relaxed in r²SCAN+rVV10, with no atom moved, in PBE0, which has 25% exact exchange at every range, with the rest of exchange and correlation from PBE."], "values": {"band_gap_by_PBE0_in_eV": 3.28}, "structure": {"cell": {"a": 7.28, "c": 10.987}, "sites": [["Tl", "4d", 0, 0.5, 0.25], ["Te", "2a", 0, 0, 0], ["Br", "4e", 0, 0, 0.2476], ["Br", "8h", 0.2052, 0.3097, 0]], "relaxed_in": "r²SCAN+rVV10", "starting_structure": "a measured one from the Crystallography Open Database"}, "notes_on_the_results": {"notes": ["Band gap (PBE0): 3.28 eV, indirect, from M to R. The least direct gap is 3.50 eV, at R. Spin–orbit coupling, which is left out, may narrow this gap. In our tests on 202 insulators with thallium, pooled over methods from PBE and r²SCAN to hybrids and G₀W₀, it took 0.15 eV off the gap in the median, and up to 1.0. r²SCAN+rVV10's own gap is 2.21 eV, and its least direct gap is 2.41 eV."]}, "run_times": {"this_calculation": ["PBE0 single point with band energies (18 atoms, 32 k-points, bands at 1 k-point): 29 s on 32 vCPUs (AMD EPYC)."]}}